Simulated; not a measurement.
{"formula": "BiSiSe3", "space_group": "R-3", "property": "point defect", "of": {"defect": "Br on Se's site"}, "method": {"name": "HSE06 supercell at one k-point, with the atoms held where r²SCAN+rVV10 left them after a search in PBEsol, and corrected for its size", "program": "VASP 6.6.1, with our DFT code for the band gap and the permittivities, our DFT code for the step to the valence-band top, and pydefect 0.10.1 for the correction", "known_error": "Twenty donors' levels were 0.13 eV from measured ones on average, but the eight deeper than 0.1 eV were 0.3 off and the worst 1.2. Any check of this hybrid's levels against measurement, here or in the notes, used r²SCAN's step from the supercell's highest filled level to the valence-band top. None was repeated with the hybrid's own step, which is used here. That step is calculated in our DFT code, and is taken to be the same in VASP."}, "notes": ["Charges from +1 to −1 were calculated, in a supercell of 50 atoms whose images lie 10.4 Å apart. There, at one mean-value k-point, away from Γ, VASP relaxed ten defect structures with PBEsol, and then, with r²SCAN+rVV10, the best at each charge that the defect held. A relaxation stops, often at its first step in the second functional, once it is predicted to gain under 4 meV more in the first or 8 meV in the second, and that gain is counted. One that runs out of steps may have up to 50 meV left. The size correction (after Kumagai and Oba) uses a static permittivity of 7 to 29 by axis.", "Only the nearest neighbours are listed, so longer bonds may be left out.", "The remaining notes are on the crystal's structure and ground state.", "The ground state's two gaps alone don't show whether spin–orbit coupling has inverted the bands.", "Without spin–orbit coupling, the gap in r²SCAN+rVV10 of a compound of Pb, Bi or Po can be far wider than the real one, as it is in PbTe and Bi₂Te₃.", "With spin–orbit coupling a gap in r²SCAN+rVV10 is usually too narrow, unless the bands are inverted, so it needn't be nearer the real one than the gap without."], "structure": {"cell": {"a": 6.797, "c": 20.546}, "sites": [["Bi", "6c", 0, 0, 0.1671], ["Si", "6c", 0, 0, 0.4442], ["Se", "18f", 0.0018, 0.3207, 0.5908]], "relaxed_in": "r²SCAN+rVV10", "starting_structure": "a guess, made by putting other elements into another crystal's structure, and relaxing or resizing it with learned potentials"}, "values": {"host_band_gap_eV": 1.3, "stable_charges": [1, -1], "transition_levels": [{"charges": "+1/-1", "above_valence_band_eV": 0.84, "below_conduction_band_eV": 0.46}]}, "ground_state": {"method": "r²SCAN+rVV10", "program": "our DFT code", "energy_above_hull_meV_per_atom": 0, "magnetic_order": "none"}, "notes_on_the_results": {"notes": ["VASP then ran HSE06 on four of the defect's structures and on the perfect cell, with the atoms held. Those are the states that were stable in r²SCAN or might become so, and the hybrid hasn't tested any other charge. The valence-band top is the perfect cell's highest level, moved by HSE06's own step from its k-point to the true top, and the gap of 1.3 eV is HSE06's by our DFT code. These values leave out spin–orbit coupling, which narrows the ground state's gap by 0.52 eV. The step from the perfect cell's highest filled level to the valence-band top is 0.53 eV, by two HSE06 runs in our DFT code on r²SCAN+rVV10's structures: the perfect supercell at its one k-point, and the crystal's own cell on a k-mesh. Having only one k-point shifts that level, usually downwards through the exact exchange, and counting the step from it cancels that error.", "As the Fermi level rises through the gap, the defect's charge goes from +1 to −1. (+1/−1) lies 0.84 eV above the valence-band top and 0.46 eV below the conduction-band bottom. It takes more than one electron at once (negative U), and there the charge 0 lies 0.23 eV higher.", "Counting from the valence-band top, the study from r²SCAN+rVV10's energies, in the same gap, has (+1/−1) at 0.83 eV.", "At a charge of +1, it has 1 Si at 2.33 Å, where Se had 1 Si at 2.29 Å. At a charge of −1, it has 1 Si at 2.26 Å, where Se had 1 Si at 2.29 Å, and lies 0.7 Å off the site."]}, "run_times": {"this_property": ["Our DFT code, r²SCAN single point, 2 runs (10 atoms): 10 s (50 k-points) and 22 s (196 k-points) on 4 vCPUs (Intel Xeon).", "Our DFT code, r²SCAN single point with band energies, 2 runs (10 atoms, 50 k-points): 9 s (bands at 3 k-points) and 19 s (bands at 36 k-points) on 4 vCPUs.", "Our DFT code, HSE06 single point with band energies (10 atoms, 4×4×4 k-mesh, bands at 1 k-point): 2.0 min on 16 vCPUs (Intel Xeon).", "Our DFT code, r²SCAN single point with band energies (10 atoms, 81 k-points, bands at 4 k-points): 10 s on 4 vCPUs (Intel Xeon).", "Our DFT code, r²SCAN DFPT Γ-point phonons, permittivity and Born charges with their ground state (10 atoms, 98 k-points, further k-points of its own for the field's response): 97 s on 16 vCPUs (Intel Xeon).", "pydefect, finite-size charge corrections, 28 runs: 2 to 4 s each on 4 vCPUs, summing to 89 s.", "Our DFT code, HSE06 single point of the perfect supercell for the step to the valence-band top (50 atoms, 1 k-point): 10 s on 16 vCPUs (Intel Xeon).", "Our DFT code, HSE06 single point with band edges for the step to the valence-band top (10 atoms, 100 k-points): 12 s on 16 vCPUs (Intel Xeon).", "Its runs, timed or not, include those on the perfect crystal, and the semilocal search for the defect's structures."]}}